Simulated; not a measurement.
{"formula": "Rb2I2Br5", "space_group": "P1", "property": "electric field gradients and quadrupole couplings", "method": {"name": "r²SCAN+rVV10", "program": "dft", "known_error": "In our tests on 74 crystals, 83 quadrupole couplings of various elements lay typically 10% from the measured ones, and within 25% four times in five, though small ones can be far off."}, "notes": ["The gradients are for atoms at rest. Vzz is the tensor's principal value of largest size. A coupling is the size of eQVzz/h, for the isotope's tabulated quadrupole moment Q (Stone, IAEA, INDC(NDS)-0833, 2021). A site's number counts its element's sites in the structure's order.", "Spin–orbit coupling is left out, which can move the gradients at and beside I. In our tests it moved some heavy elements' by next to nothing, and Bi's in Bi₂Se₃ by over half.", "The remaining notes are on the crystal's structure and ground state.", "The gap of a halide in r²SCAN+rVV10 is typically 25 to 35% too narrow, by our tests.", "With spin–orbit coupling a gap in r²SCAN+rVV10 is usually too narrow, so it needn't be nearer the real one than the gap without."], "caution": "Some of these results are doubtful; see the notes after them.", "values": {"sites": {"Rb1": {"Vzz_1e21_V_per_m2": 3.53, "asymmetry": 0.52, "isotope": "87Rb", "quadrupole_coupling_size_MHz": 11.4, "highest_NQR_line_MHz": 5.94}, "Rb2": {"Vzz_1e21_V_per_m2": -1.77, "asymmetry": 0.84, "isotope": "87Rb", "quadrupole_coupling_size_MHz": 5.71, "highest_NQR_line_MHz": 3.18}, "Rb3": {"Vzz_1e21_V_per_m2": 2.45, "asymmetry": 0.46, "isotope": "87Rb", "quadrupole_coupling_size_MHz": 7.92, "highest_NQR_line_MHz": 4.1}, "Rb4": {"Vzz_1e21_V_per_m2": 2.03, "asymmetry": 0.49, "isotope": "87Rb", "quadrupole_coupling_size_MHz": 6.55, "highest_NQR_line_MHz": 3.4}, "I1": {"Vzz_1e21_V_per_m2": 158, "asymmetry": 0.04, "isotope": "127I", "quadrupole_coupling_size_MHz": 2621, "highest_NQR_line_MHz": 786}, "I2": {"Vzz_1e21_V_per_m2": -148, "asymmetry": 0.11, "isotope": "127I", "quadrupole_coupling_size_MHz": 2464, "highest_NQR_line_MHz": 738}, "I3": {"Vzz_1e21_V_per_m2": 157, "asymmetry": 0.03, "isotope": "127I", "quadrupole_coupling_size_MHz": 2608, "highest_NQR_line_MHz": 782}, "I4": {"Vzz_1e21_V_per_m2": 161, "asymmetry": 0.01, "isotope": "127I", "quadrupole_coupling_size_MHz": 2683, "highest_NQR_line_MHz": 805}, "Br1": {"Vzz_1e21_V_per_m2": 54.4, "asymmetry": 0.12, "Vzz_axis": "towards a neighbouring I", "isotope": "79Br", "quadrupole_coupling_size_MHz": 406, "highest_NQR_line_MHz": 203}, "Br2": {"Vzz_1e21_V_per_m2": 55.3, "asymmetry": 0.06, "Vzz_axis": "towards a neighbouring I", "isotope": "79Br", "quadrupole_coupling_size_MHz": 413, "highest_NQR_line_MHz": 206}, "Br3": {"Vzz_1e21_V_per_m2": 44.3, "asymmetry": 0.06, "Vzz_axis": "towards a neighbouring I", "isotope": "79Br", "quadrupole_coupling_size_MHz": 331, "highest_NQR_line_MHz": 165}, "Br4": {"Vzz_1e21_V_per_m2": 43.7, "asymmetry": 0.03, "Vzz_axis": "towards a neighbouring I", "isotope": "79Br", "quadrupole_coupling_size_MHz": 326, "highest_NQR_line_MHz": 163}, "Br5": {"Vzz_1e21_V_per_m2": 51.7, "asymmetry": 0.03, "Vzz_axis": "towards a neighbouring I", "isotope": "79Br", "quadrupole_coupling_size_MHz": 386, "highest_NQR_line_MHz": 193}, "Br6": {"Vzz_1e21_V_per_m2": 46.6, "asymmetry": 0.04, "Vzz_axis": "towards a neighbouring I", "isotope": "79Br", "quadrupole_coupling_size_MHz": 348, "highest_NQR_line_MHz": 174}, "Br7": {"Vzz_1e21_V_per_m2": 45.1, "asymmetry": 0.12, "Vzz_axis": "towards a neighbouring I", "isotope": "79Br", "quadrupole_coupling_size_MHz": 337, "highest_NQR_line_MHz": 169}, "Br8": {"Vzz_1e21_V_per_m2": 49.4, "asymmetry": 0.13, "Vzz_axis": "towards a neighbouring I", "isotope": "79Br", "quadrupole_coupling_size_MHz": 369, "highest_NQR_line_MHz": 185}, "Br9": {"Vzz_1e21_V_per_m2": 42.1, "asymmetry": 0.05, "Vzz_axis": "towards a neighbouring I", "isotope": "79Br", "quadrupole_coupling_size_MHz": 314, "highest_NQR_line_MHz": 157}, "Br10": {"Vzz_1e21_V_per_m2": 49.8, "asymmetry": 0.13, "Vzz_axis": "towards a neighbouring I", "isotope": "79Br", "quadrupole_coupling_size_MHz": 372, "highest_NQR_line_MHz": 186}}}, "structure": {"cell": {"a": 6.258, "b": 10.432, "c": 10.839, "alpha": 84.69, "beta": 77.96, "gamma": 92.65}, "sites": [["Rb", "1a", 0, 0, 0], ["Rb", "1a", 0.2241, 0.7153, 0.4919], ["Rb", "1a", 0.4281, 0.5244, 0.959], ["Rb", "1a", 0.6495, 0.2409, 0.4951], ["I", "1a", -0.0283, 0.3994, 0.6919], ["I", "1a", 0.3677, 0.1302, 0.2373], ["I", "1a", 0.4245, 0.8677, 0.776], ["I", "1a", 0.8658, 0.6275, 0.2282], ["Br", "1a", 0.0543, 0.2818, 0.187], ["Br", "1a", 0.1325, 0.0632, 0.4715], ["Br", "1a", 0.2509, 0.7768, 0.1617], ["Br", "1a", 0.045, 0.7111, 0.8372], ["Br", "1a", 0.2637, 0.2557, 0.7774], ["Br", "1a", 0.4835, 0.4796, 0.2953], ["Br", "1a", 0.6067, 0.2106, 0], ["Br", "1a", 0.6644, 0.9684, 0.3024], ["Br", "1a", 0.6726, 0.5585, 0.6143], ["Br", "1a", 0.7869, 1.0251, 0.7291]], "relaxed_in": "r²SCAN+rVV10", "starting_structure": "a calculated one from the Open Quantum Materials Database"}, "ground_state": {"method": "r²SCAN+rVV10", "program": "dft", "energy_above_hull_meV_per_atom": 36, "magnetic_order": "none"}, "notes_on_the_results": {"notes": ["By Löwdin's projections, Br1's p orbital along the axis of Vzz holds 1.45 electrons, and the two across it 1.96 each on average; Br2's p orbital along the axis of Vzz holds 1.43 electrons, and the two across it 1.96 each on average; Br5's p orbital along the axis of Vzz holds 1.47 electrons, and the two across it 1.96 each on average. These counts move charge from anions to cations, so they compare only between sites with like neighbours, and to about 0.03 electron. In our tests such counts followed large changes of a gradient, but not always those of about 10%.", "Where the asymmetry is near 1, Vzz's sign and axis say little.", "The remaining notes are on the crystal's structure and ground state.", "The crystal's relaxation moved far from the starting structure."]}, "run_times": {"this_property": ["r²SCAN+rVV10 single point with electric field gradients (18 atoms, 60 k-points): 36 s on 16 vCPUs (Intel Xeon).", "r²SCAN+rVV10 single point (18 atoms, 60 k-points): 52 s on 16 vCPUs (Intel Xeon).", "Together these used 23 vCPU-minutes."]}}